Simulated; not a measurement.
{"property": "hyperfine couplings of a paramagnetic defect, as ESR and ENDOR would see them", "host": "cubic BN", "formula": "BN", "defect": "Mg on a site of B next to Si on a site of B", "symbol": "Mg_B–Si_B", "charge": 1, "spin_S": "1/2", "method": "Every coupling is calculated by DFT, and not measured, in the plane-wave PAW program VASP 6.6.1 (a patched build), with the tensors as in Szász, Hornos, Marsman and Gali (Phys. Rev. B 88, 075202). Each is under its method's name: the screened hybrid HSE06; DD-PBE0, an unscreened hybrid with a share of 1/ε∞ = 0.224 of exact exchange (with ε∞ from r²SCAN in our DFT code); the meta-GGA r²SCAN; or the GGA PBEsol. With less exact exchange a trapped carrier tends to spread further. The cell has 216 sites, on r²SCAN's lattice from our DFT code, with the Γ point alone, a cutoff of 405 eV and the PAW files B, Mg_pv, N and Si_GW. The starting structure and the spin came from an earlier search over sites, shapes and spins, in r²SCAN and HSE06 in our DFT code. HSE06 relaxed it at that spin, aiming at forces under 0.05 eV/Å. Each method was then made self-consistent at that one structure and spin, from HSE06's orbitals. The contact term includes VASP's perturbative term for the core's polarisation at B and N, which VASP finds with a GGA's potential in every method. It leaves out the frozen core's polarisation at Mg and Si. The calculation is scalar-relativistic, with no spin–orbit coupling, and so has no g shift and no orbital term. It has no vibrations either. Nuclear spins, moments and abundances are from EasySpin's table, after Stone (IAEA INDC(NDS)-0658 and 0650).", "lab_check": "For nuclei other than transition-metal guests' own, the method passed its check against 73 measured couplings of 45 centres: HSE06's median error in a coupling's size was 7%, with 65 within 30%. DD-PBE0's was 7%, r²SCAN's 10% and PBEsol's 19%. HSE06's median error in 16 measured quadrupole couplings' sizes was 8%, and 58 of 71 centres had the point group of their source's model. Signs weren't checked, and many of the measured values were read from abstracts or from others' tables. Another 8 measured centres have no finished calculation.", "known_error": "In tests in HSE06 on a few centres, the largest coupling of the atom with the most spin changed by up to 7% in a cell twice as large (5 centres, in SiC, AlN, Si₃N₄ and HfO₂), by up to 3% with a higher cutoff and finer grids (9 centres), and by under 1% when relaxed further (10). In the first two of those tests, weaker couplings changed by up to 11% and 6%. All of those were at the Γ point. For five more centres in smaller cells of InGaZnO₄, In₂O₃ and ZnO, three of them at a mean-value point, the higher cutoff and finer grids changed none by over 4%. In narrower gaps the spin reaches further, and the errors are larger: for Se⁺ in Si, in PBEsol, 512 sites on a mesh changed the nearest Si's coupling by about 20%, and a weaker one by over a factor of two. Each PAW file was tested on a few small radicals or free ions, against all-electron X2C in PySCF in the same functional, with the coupling's operator by our own code. Each isotope below has VASP's error in a for the worst test with s-like spin, and for the worst with pure p or d spin, whose a comes from polarisation alone, where there was such a test. Those errors are percentages of the all-electron HSE06 value, and a positive one lies on the side away from zero. With p or d spin, much of r²SCAN's and PBEsol's difference from HSE06 in a is this error in the core's treatment, so b and the atoms' spins compare the functionals more fairly. The field gradients weren't tested in that way. Quadrupole couplings of B, Zn, Ga, Ge and In may be somewhat off. Searching 61 defects again, with three times the random moves, found a lower state at 7 of their 183 stable charges (4%).", "definitions": "Couplings are for H = S·A·I, with the state's whole spin S, and include the sign of the isotope's magnetic moment. The isotropic part a is the contact term. The axial part b is half of the dipolar principal value of largest size, so an axial tensor has a + 2b along its axis and a − b across it. At g = 2, 28.0 MHz splits a line by 1 mT. Vzz is the electric field gradient's principal value of largest size, and η is |Vxx − Vyy|/|Vzz|. In the methods other than HSE06, b and Vzz are from the principal values whose axes lie nearest to HSE06's. An atom's spin is the net spin, in electrons, of all the space that is nearer to it than to any other atom, so a vacancy's is shared among its neighbours. The parts by angular momentum are those within its PAW sphere, which misses much of a diffuse orbital and can take in some of a neighbour's. Places are in Å from the defect's middle. They and the axes are in the Cartesian frame of the primitive cell below. A small v is a vacancy.", "structure_in_HSE06": {"in_words": "One Mg lies on a 4-fold site of B, with 4 N at 1.82 to 1.85 Å. One Si lies on a 4-fold site of B, with 4 N at 1.65 to 1.69 Å. Those two atoms are 2.69 Å apart.", "atoms_as_element_x_y_z_spin": ["Mg 0.95 -0.01 0.95 0.03", "Si -0.95 0.01 -0.95 0.00", "N -0.08 1.12 -0.08 0.01", "N -1.93 0.97 -1.93 0.00", "N 0.04 -0.97 -1.91 0.00", "N -1.91 -0.97 0.04 0.00", "N -0.19 -1.05 1.92 0.02", "N 1.92 -1.05 -0.19 0.02", "N 1.98 1.12 1.98 0.48"]}, "spin_on_all_atoms_by_element": {"HSE06": {"B": -0.02, "Mg": 0.03, "N": 0.98, "Si": 0.0}, "DD-PBE0": {"B": -0.01, "Mg": 0.03, "N": 0.98, "Si": 0.0}, "r²SCAN": {"B": -0.02, "Mg": 0.02, "N": 0.99, "Si": 0.0}, "PBEsol": {"B": 0.04, "Mg": 0.02, "N": 0.94, "Si": 0.0}}, "isotopes": {"²⁵Mg": {"I": "5/2", "γ/2π_MHz/T": -2.608, "Q_barn": 0.199, "natural_abundance_percent": 10.0, "tests_on_radicals": {"with s-like spin": {"all_electron_a_in_HSE06_MHz": -177, "VASP's_error_percent": {"HSE06": 0, "r²SCAN": -6, "PBEsol": 0}}, "VASP's_error_in_b_in_HSE06_percent": 1}}, "²⁹Si": {"I": "1/2", "γ/2π_MHz/T": -8.465, "natural_abundance_percent": 4.6832, "tests_on_radicals": {"with s-like spin": {"all_electron_a_in_HSE06_MHz": -416, "VASP's_error_percent": {"HSE06": 1, "r²SCAN": -5, "PBEsol": 2}}, "with pure p spin": {"all_electron_a_in_HSE06_MHz": -145, "VASP's_error_percent": {"HSE06": 3, "r²SCAN": -15, "PBEsol": 8}}, "VASP's_error_in_b_in_HSE06_percent": -1}}, "¹⁴N": {"I": "1", "γ/2π_MHz/T": 3.078, "Q_barn": 0.02044, "natural_abundance_percent": 99.632, "tests_on_radicals": {"with s-like spin": {"all_electron_a_in_HSE06_MHz": 127, "VASP's_error_percent": {"HSE06": 2, "r²SCAN": 13, "PBEsol": 5}}, "with pure p spin": {"all_electron_a_in_HSE06_MHz": 26.2, "VASP's_error_percent": {"HSE06": 6, "r²SCAN": 67, "PBEsol": 22}}, "VASP's_error_in_b_in_HSE06_percent": 3}}, "¹¹B": {"I": "3/2", "γ/2π_MHz/T": 13.663, "Q_barn": 0.04059, "natural_abundance_percent": 80.1, "tests_on_radicals": {"with s-like spin": {"all_electron_a_in_HSE06_MHz": 375, "VASP's_error_percent": {"HSE06": 1, "r²SCAN": 2, "PBEsol": 4}}, "with pure p spin": {"all_electron_a_in_HSE06_MHz": -22.0, "VASP's_error_percent": {"HSE06": 99, "r²SCAN": -81, "PBEsol": 5}}, "VASP's_error_in_b_in_HSE06_percent": 2}}}, "about_the_shells": "No symmetry was imposed on the runs. The approximate point group has those of the crystal's operations that keep the nearby atoms within 0.07 Å (0.2 Å in a flexible network, if its bonds match), and the main spins and their couplings within 15%, in HSE06 or on a mesh if one was run. Spins and tensors are averaged over it, since the supercell and its k-point often have less symmetry than the defect. Where they split like nuclei by more than that, the group found is too low. A shell is the nuclei of one element that lie about as far from the defect's middle and whose principal values match within about 5% of the largest, by symmetry or by chance. Its values are their mean, and its place, neighbours and axis are those of one of them. Only the defect's own atoms, those with the most spin and the most strongly coupled are given, and none that lies nearly as close to the defect's image in the next cell. The values are for one frozen structure, whose spin can be gathered on fewer atoms than ESR finds. A real centre that hops or tunnels between like distortions shows their average, and one on another of the host's sites may differ.", "approximate_point_group": "Cs", "shells": [{"nucleus": "²⁵Mg", "count": 1, "role": "the defect's own", "place_Å": "0.95 -0.01 0.95", "from_the_nearest_atom_with_the_most_spin_Å": 1.84, "neighbours": "4 N at 1.82 to 1.85 Å", "spin_on_each_atom": {"HSE06": 0.031, "DD-PBE0": 0.03, "r²SCAN": 0.024, "PBEsol": 0.023}, "spin_in_its_sphere_in_HSE06": {"s": -0.001, "p": 0.019, "d": 0.01}, "isotropic_a_MHz": {"HSE06": 4.24, "DD-PBE0": 4.36, "r²SCAN": 3.73, "PBEsol": 2.45}, "axial_b_MHz": {"HSE06": -4.1, "DD-PBE0": -4.02, "r²SCAN": -3.2, "PBEsol": -2.82}, "principal_values_in_HSE06_MHz": [8.34, 8.33, -3.95], "axis_of_b_in_HSE06": "0.54 0.65 0.54", "quadrupole_coupling_eQVzz/h_MHz": {"HSE06": 13.1, "DD-PBE0": 12.8, "r²SCAN": 9.32, "PBEsol": 7.75}, "η_in_HSE06": 0.59}, {"nucleus": "²⁹Si", "count": 1, "role": "the defect's own", "place_Å": "-0.95 0.01 -0.95", "from_the_nearest_atom_with_the_most_spin_Å": 4.29, "neighbours": "4 N at 1.65 to 1.69 Å", "spin_on_each_atom": {"HSE06": 0.001, "DD-PBE0": 0.001, "r²SCAN": 0.001, "PBEsol": 0.001}, "spin_in_its_sphere_in_HSE06": {"p": 0.001, "d": 0.001}, "isotropic_a_MHz": {"HSE06": 1.29, "DD-PBE0": 1.21, "r²SCAN": 1.22, "PBEsol": 0.93}, "axial_b_MHz": {"HSE06": -0.43, "DD-PBE0": -0.43, "r²SCAN": -0.38, "PBEsol": -0.38}, "principal_values_in_HSE06_MHz": [1.73, 1.71, 0.44], "axis_of_b_in_HSE06": "0.57 0.59 0.57"}, {"nucleus": "¹⁴N", "count": 1, "role": "the one with the most spin in HSE06", "place_Å": "1.98 1.12 1.98", "neighbours": "3 B at 1.53 to 1.54 Å and 1 Mg at 1.84 Å", "spin_on_each_atom": {"HSE06": 0.478, "DD-PBE0": 0.463, "r²SCAN": 0.347, "PBEsol": 0.276}, "spin_in_its_sphere_in_HSE06": {"s": 0.017, "p": 0.361}, "isotropic_a_MHz": {"HSE06": 28.8, "DD-PBE0": 27.2, "r²SCAN": 28.5, "PBEsol": 12.8}, "core's_part_of_a_in_HSE06_MHz": -27.2, "axial_b_MHz": {"HSE06": 27.2, "DD-PBE0": 26.4, "r²SCAN": 19.8, "PBEsol": 15.4}, "principal_values_in_HSE06_MHz": [83.3, 1.62, 1.59], "axis_of_b_in_HSE06": "0.58 0.58 0.58", "quadrupole_coupling_eQVzz/h_MHz": {"HSE06": 1.4, "DD-PBE0": 1.24, "r²SCAN": -0.23, "PBEsol": -0.8}, "η_in_HSE06": 0.04}, {"nucleus": "¹¹B", "count": 2, "place_Å": "0.86 1.86 2.72", "from_the_nearest_atom_with_the_most_spin_Å": 1.53, "neighbours": "4 N at 1.53 to 1.56 Å", "spin_on_each_atom": {"HSE06": -0.005, "DD-PBE0": -0.005, "r²SCAN": -0.004, "PBEsol": 0.002}, "spin_in_its_sphere_in_HSE06": {"s": -0.004, "p": -0.008}, "isotropic_a_MHz": {"HSE06": -19.2, "DD-PBE0": -18.4, "r²SCAN": -16.7, "PBEsol": -8.72}, "core's_part_of_a_in_HSE06_MHz": 1.12, "axial_b_MHz": {"HSE06": 1.7, "DD-PBE0": 1.64, "r²SCAN": 1.12, "PBEsol": 0.92}, "principal_values_in_HSE06_MHz": [-22.5, -19.3, -15.8], "quadrupole_coupling_eQVzz/h_MHz": {"HSE06": 0.44, "DD-PBE0": 0.43, "r²SCAN": 0.33, "PBEsol": 0.26}, "η_in_HSE06": 0.33}, {"nucleus": "¹¹B", "count": 1, "place_Å": "2.72 0.00 2.72", "from_the_nearest_atom_with_the_most_spin_Å": 1.54, "neighbours": "4 N at 1.54 to 1.56 Å", "spin_on_each_atom": {"HSE06": -0.005, "DD-PBE0": -0.005, "r²SCAN": -0.005, "PBEsol": 0.002}, "spin_in_its_sphere_in_HSE06": {"s": -0.004, "p": -0.008}, "isotropic_a_MHz": {"HSE06": -18.9, "DD-PBE0": -18.1, "r²SCAN": -16.5, "PBEsol": -8.64}, "core's_part_of_a_in_HSE06_MHz": 1.08, "axial_b_MHz": {"HSE06": 1.67, "DD-PBE0": 1.6, "r²SCAN": 1.04, "PBEsol": 0.82}, "principal_values_in_HSE06_MHz": [-22.1, -19.0, -15.6], "quadrupole_coupling_eQVzz/h_MHz": {"HSE06": 0.49, "DD-PBE0": 0.47, "r²SCAN": 0.34, "PBEsol": 0.26}, "η_in_HSE06": 0.32}, {"nucleus": "¹⁴N", "count": 2, "place_Å": "1.78 2.75 3.61", "from_the_nearest_atom_with_the_most_spin_Å": 2.31, "neighbours": "4 B at 1.56 to 1.57 Å", "spin_on_each_atom": {"HSE06": 0.076, "DD-PBE0": 0.076, "r²SCAN": 0.066, "PBEsol": 0.057}, "spin_in_its_sphere_in_HSE06": {"s": 0.003, "p": 0.062}, "isotropic_a_MHz": {"HSE06": 5.85, "DD-PBE0": 5.56, "r²SCAN": 6.27, "PBEsol": 3.08}, "core's_part_of_a_in_HSE06_MHz": -4.78, "axial_b_MHz": {"HSE06": 4.95, "DD-PBE0": 4.91, "r²SCAN": 4.29, "PBEsol": 3.6}, "principal_values_in_HSE06_MHz": [15.7, 0.94, 0.86], "axis_of_b_in_HSE06": "0.31 0.68 0.67", "quadrupole_coupling_eQVzz/h_MHz": {"HSE06": 0.62, "DD-PBE0": 0.61, "r²SCAN": 0.46, "PBEsol": 0.38}, "η_in_HSE06": 0.05}, {"nucleus": "¹⁴N", "count": 1, "place_Å": "3.61 0.92 3.61", "from_the_nearest_atom_with_the_most_spin_Å": 2.32, "neighbours": "4 B at 1.56 to 1.57 Å", "spin_on_each_atom": {"HSE06": 0.072, "DD-PBE0": 0.072, "r²SCAN": 0.061, "PBEsol": 0.052}, "spin_in_its_sphere_in_HSE06": {"s": 0.003, "p": 0.059}, "isotropic_a_MHz": {"HSE06": 5.6, "DD-PBE0": 5.32, "r²SCAN": 5.89, "PBEsol": 2.91}, "core's_part_of_a_in_HSE06_MHz": -4.54, "axial_b_MHz": {"HSE06": 4.7, "DD-PBE0": 4.66, "r²SCAN": 3.98, "PBEsol": 3.3}, "principal_values_in_HSE06_MHz": [15.0, 0.94, 0.85], "axis_of_b_in_HSE06": "0.67 0.31 0.67", "quadrupole_coupling_eQVzz/h_MHz": {"HSE06": 0.61, "DD-PBE0": 0.6, "r²SCAN": 0.48, "PBEsol": 0.41}, "η_in_HSE06": 0.08}, {"nucleus": "¹¹B", "count": 1, "place_Å": "2.68 3.64 2.68", "from_the_nearest_atom_with_the_most_spin_Å": 2.7, "neighbours": "4 N at 1.55 to 1.57 Å", "spin_on_each_atom": {"HSE06": -0.004, "DD-PBE0": -0.003, "r²SCAN": -0.003, "PBEsol": -0.001}, "spin_in_its_sphere_in_HSE06": {"s": -0.001, "p": -0.003}, "isotropic_a_MHz": {"HSE06": -4.33, "DD-PBE0": -4.26, "r²SCAN": -5.05, "PBEsol": -2.64}, "core's_part_of_a_in_HSE06_MHz": 0.51, "axial_b_MHz": {"HSE06": 0.67, "DD-PBE0": 0.66, "r²SCAN": 0.53, "PBEsol": 0.44}, "principal_values_in_HSE06_MHz": [-5.42, -4.58, -2.98], "axis_of_b_in_HSE06": "0.23 0.95 0.23", "quadrupole_coupling_eQVzz/h_MHz": {"HSE06": -0.21, "DD-PBE0": -0.21, "r²SCAN": -0.17, "PBEsol": -0.14}, "η_in_HSE06": 0.46}], "agreement_between_methods": {"about": "Each is against HSE06. The overlap is 1 − Σ|s − s′|/Σ(|s| + |s′|) over all atoms, and is 1 where their spins are the same. The counts and the mean are over the shells above that have a principal value of 5 MHz or more in HSE06, and the mean is of the changes' sizes, in the principal value whose axis lies nearest to that of HSE06's largest. DD-PBE0 has nearly HSE06's share of exact exchange in this host, so their agreement is little test.", "DD-PBE0": {"overlap_of_the_atoms'_spins": 0.98, "shells_with_the_same_sign_of_a": "7 of 7", "same_strongest_shell": true, "mean_change_in_the_largest_principal_value_percent": 3}, "r²SCAN": {"overlap_of_the_atoms'_spins": 0.83, "shells_with_the_same_sign_of_a": "7 of 7", "same_strongest_shell": true, "mean_change_in_the_largest_principal_value_percent": 12}, "PBEsol": {"overlap_of_the_atoms'_spins": 0.74, "shells_with_the_same_sign_of_a": "7 of 7", "same_strongest_shell": true, "mean_change_in_the_largest_principal_value_percent": 42}}, "host_crystal": {"space_group": "F-43m", "primitive_cell_Å": ["1.8049 -1.8049 0.0000", "-1.8049 0.0000 -1.8049", "1.8049 1.8049 0.0000"], "supercell_matrix": [[-3, 0, 3], [-3, 0, -3], [-3, -6, -3]], "nearest_image_Å": 10.8}, "run_times": ["a rough start in PBEsol or PBEsol+U, an HSE06 relaxation, and the couplings in HSE06 and then in the three other methods, in VASP (216 atoms): 1,467 s on 16 vCPUs (Intel Xeon)."]}